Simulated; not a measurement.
{"formula": "CaSnO3", "space_group": "Pnma", "property": "point defect", "of": {"defect": "La on Ca's site"}, "method": {"name": "HSE06 supercell at one k-point, with the atoms held where r²SCAN left them after a search in PBEsol, and corrected for its size", "program": "VASP 6.6.1, with our DFT code for the band gap and the permittivities, and pydefect 0.10.1 for the correction", "known_error": "Twenty donors' levels were 0.13 eV from measured ones on average, but the eight deeper than 0.1 eV were 0.3 off and the worst 1.2."}, "notes": ["Charges from +1 to −1 were calculated, in a supercell of 80 atoms whose images lie 11.0 Å apart. There, at one mean-value k-point, away from Γ, VASP relaxed eight defect structures with PBEsol, and then, with r²SCAN, the best at each charge that the defect held. A relaxation stops, often at its first step in the second functional, once it is predicted to gain under 4 meV more in the first or 8 meV in the second, and that gain is counted. One that runs out of steps may have up to 50 meV left. The size correction (after Kumagai and Oba) uses a static permittivity of 14 to 21 by axis.", "Only the nearest neighbours are listed, so longer bonds may be left out.", "The remaining notes are on the crystal's structure and ground state.", "The gap in r²SCAN is typically 20 to 30% too narrow, by our tests."], "caution": "Some of these results are doubtful; see the notes after them.", "structure": {"cell": {"a": 5.684, "b": 7.894, "c": 5.513}, "sites": [["Ca", "4c", 0.0533, 0.25, 0.4859], ["Sn", "4a", 0, 0, 0], ["O", "4c", 0.4614, 0.25, 0.6036], ["O", "8d", 0.2013, 0.5543, 0.6979]], "relaxed_in": "r²SCAN", "starting_structure": "a measured one from the Crystallography Open Database"}, "values": {"host_band_gap_eV": 4.19, "stable_charges": [1, 0], "further_charges_may_be_stable": true, "transition_levels": [{"charges": "+1/0", "above_valence_band_eV": 4.16, "below_conduction_band_eV": 0.02, "kind": "shallow donor"}]}, "ground_state": {"method": "r²SCAN", "program": "our DFT code", "energy_above_hull_meV_per_atom": 0, "magnetic_order": "none"}, "notes_on_the_results": {"notes": ["VASP then ran HSE06 on two of the defect's structures and on the perfect cell, with the atoms held. Those are the states that were stable in r²SCAN or might become so, and the hybrid hasn't tested any other charge. The valence-band top is the perfect cell's highest level, moved by r²SCAN's step from its k-point to the true top, and the gap of 4.2 eV is HSE06's by our DFT code. These values leave out spin–orbit coupling, which hardly changes the ground state's gap.", "As the Fermi level rises through the gap, the defect's charge goes from +1 to 0. (+1/0) is shallow: no deeper state of its electron was found, and a hydrogen-like model with a calculated band mass of 0.41 free-electron masses binds it by roughly 0.022 eV. No negative state was found to be stable in the gap.", "Counting from the valence-band top, the study from r²SCAN's energies, in the same gap, has (+1/0) shallow, about 0.022 eV from the conduction-band bottom by a hydrogen-like model.", "At a charge of +1, it has 8 O at 2.37 to 2.74 Å, where Ca had 8 O at 2.32 to 2.80 Å.", "In HSE06 some of the charge is in a band at a charge of 0, so that state is left out.", "Where La has a partly filled d or f shell, its levels are less sure, since its structures and spins are r²SCAN's, and a hybrid too can misplace such a shell. At a charge of −1 the extra electrons spread widely from each of the search's usual starting structures that settled in PBEsol, whose conduction band lies too low. So four distorted starting structures were relaxed again at a k-point where that band lies 0.60 eV higher. None gave a settled structure with those electrons localised in the gap. A DX centre isn't ruled out.", "These further numbers aren't settled. A state at a charge of 0 isn't counted, since some of the charge is in a band. If it is counted, then by HSE06's own states, at +1 and 0, (+1/0) lies 0.45 eV inside the conduction band. The energy of so spread an electron depends on the cell. At its one k-point, the perfect crystal's lowest empty level lies 0.69 eV above the conduction-band bottom, and the electron gains up to 0.13 eV by exchange with itself.", "A shallow level's depth isn't the hybrid's own, since the model takes its mass and permittivity from the study in r²SCAN. HSE06 often makes so wide a gap too narrow, by a few tenths of an eV or, in the widest, by over 2 eV, so levels may lie further from one edge or both than is given, and one just inside the true gap may be missed."]}, "run_times": {"this_property": ["Our DFT code, r²SCAN single point (20 atoms, 36 k-points): 11 s on 4 vCPUs (AMD EPYC).", "Our DFT code, HSE06 single point with band energies (20 atoms, 24 k-points, bands at 3 k-points): 56 s on 16 vCPUs (AMD EPYC).", "Our DFT code, r²SCAN single point with band energies (20 atoms, 90 k-points, bands at 4 k-points): 15 s on 4 vCPUs (AMD EPYC).", "Our DFT code, r²SCAN DFPT Γ-point phonons, permittivity and Born charges with their ground state (20 atoms, 36 k-points, further k-points of its own for the field's response): 36 s on 16 vCPUs (AMD EPYC).", "pydefect, finite-size charge corrections, 11 runs: 2 to 3 s each on 4 vCPUs (AMD EPYC), summing to 24 s.", "Its runs, timed or not, include those on the perfect crystal, and the semilocal search for the defect's structures."]}}